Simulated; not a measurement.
{"formula": "Ti2Rh2Cu2InAl", "space_group": "P-4m2", "property": "relaxed structure and formation energy", "method": {"name": "r²SCAN", "program": "dft", "known_error": "On alloys and other crystals with few anions or none in our tests, it missed measured formation enthalpies by 0.05 eV per atom and volumes by 1.5% on average. Its competing phases and elements may have used any of our builds. Put on one zero, their energies agreed within 0.13 meV per atom in nine of ten, but about one magnetic run in fifty ended in another state."}, "notes": ["A learned potential took the relaxation's first steps, and DFT finished it. No distortion of lower symmetry was looked for, except any that an order of spins or orbitals brings, so the crystal may be unstable against one.", "The hull is built from a list of measured and predicted phases of these elements, in the same method. Most of those were relaxed by a learned potential and then loosely by DFT, which in a few left the potential's cell as it was.", "In our tests the cohesive energies of 22 transition metals missed by 0.4 eV per atom on average, and a compound carries its elements' errors in proportion.", "The states at the Fermi level are averaged over about 0.1 eV.", "A label such as Ti1 counts that element's sites, in the structure's order.", "Our list of phases has no other structure of this formula, so none was compared."], "values": {"formation_energy_eV_per_atom": -0.553, "energy_above_hull_meV_per_atom": 66, "cohesive_energy_eV_per_atom": 4.81, "band_gap_eV": 0.0, "states_at_fermi_level_per_eV_per_atom": 0.75, "unenhanced_sommerfeld_coefficient_mJ_per_K2_per_mol_of_atoms": 1.77, "density_g_per_cm3": 8.12, "volume_Å3_per_atom": 14.58, "magnetic_order": "none", "dimensions_of_bonding": 3, "is_polar": false, "nearest_neighbours_Å": {"Rh–Al": 2.59, "Ti–Rh": 2.59, "Ti–Cu": 2.6, "Cu–In": 2.73}, "neighbours": {"Ti1": "4 Cu at 2.73 Å, 4 Rh at 2.75 Å and 4 In at 3.03 Å", "Ti2": "4 Rh at 2.59 Å, 4 Cu at 2.60 Å, 4 Al at 3.03 Å and 2 In at 3.17 Å", "Rh": "4 Ti (2 at 2.59 and 2 at 2.75 Å), 2 Al at 2.59 Å, 2 In at 2.75 Å and 5 Cu (1 at 2.92 and 4 at 3.03 Å)", "Cu": "4 Ti (2 at 2.60 and 2 at 2.73 Å), 2 Al at 2.60 Å, 2 In at 2.73 Å and 5 Rh (1 at 2.92 and 4 at 3.03 Å)", "In": "4 Cu at 2.73 Å, 4 Rh at 2.75 Å and 6 Ti (4 at 3.03 and 2 at 3.17 Å)", "Al": "4 Rh at 2.59 Å, 4 Cu at 2.60 Å and 4 Ti at 3.03 Å"}, "lowest_mixture_of_other_formulas": [{"formula": "Rh2TiAl", "space_group": "I4/mmm", "share_of_atoms": 0.5, "formation_energy_eV_per_atom": -1.077, "structure_is_from": "OQMD"}, {"formula": "Ti2Cu2In", "space_group": "P4_2/mnm", "share_of_atoms": 0.234, "formation_energy_eV_per_atom": -0.223, "structure_is_by_analogy": true}, {"formula": "Cu", "share_of_atoms": 0.156}, {"formula": "Ti2In5", "space_group": "P4/mbm", "share_of_atoms": 0.109, "formation_energy_eV_per_atom": -0.251, "structure_is_from": "the Materials Project"}], "energy_above_that_mixture_meV_per_atom": 66}, "structure": {"cell": {"a": 4.292, "c": 6.331}, "sites": [["Ti", "1a", 0, 0, 0], ["Ti", "1c", 0.5, 0.5, 0.5], ["Rh", "2g", 0, 0.5, 0.2709], ["Cu", "2g", 0, 0.5, 0.7327], ["In", "1b", 0.5, 0.5, 0], ["Al", "1d", 0, 0, 0.5]], "relaxed_in": "r²SCAN", "before_relaxation": {"source": "a calculated one from the Open Quantum Materials Database", "space_group": "P-4m2", "cell": {"a": 4.354, "c": 6.262}, "sites": [["Ti", "1a", 0, 0, 0], ["Ti", "1c", 0.5, 0.5, 0.5], ["Rh", "2g", 0, 0.5, 0.2706], ["Cu", "2g", 0, 0.5, 0.7339], ["In", "1b", 0.5, 0.5, 0], ["Al", "1d", 0, 0, 0.5]]}}, "notes_on_the_results": {"notes": ["The formation energy is relative to ω-Ti (lower in r²SCAN than its usual form), fcc Rh, fcc Cu, tetragonal In and fcc Al.", "No lower state came from starting with parallel or opposed spins."]}, "run_times": {"relaxation_and_ground_state": ["The learned potential PET-MAD, first guess at the structure, which DFT may not use (8 atoms): 9 s on 4 vCPUs (AMD EPYC).", "r²SCAN single point, 14 runs: from 8 s (8 atoms, 256 k-points, spin-polarised, light settings) to 40 s (16 atoms, 128 k-points, spin-polarised, light settings) on 4 vCPUs (AMD EPYC), summing to 4.6 min.", "r²SCAN single point (16 atoms, 128 k-points, spin-polarised, light settings): 31 s on 16 vCPUs (AMD EPYC).", "r²SCAN relaxation (8 atoms, 288 k-points, 5 steps): 18 s on 4 vCPUs (AMD EPYC).", "r²SCAN single point with band energies (8 atoms, 392 k-points, bands at 186 k-points): 23 s on 4 vCPUs (AMD EPYC).", "Together these used 30 vCPU-minutes."]}}